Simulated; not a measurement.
{"formula": "Cu3V2F12·12H2O", "space_group": "P-1", "property": "magnetic ordering temperature, exchange couplings and magnons", "method": {"name": "r²SCAN+U (U = 1 eV on V) fit to collinear orders' energies, with a classical Monte Carlo", "program": "The DFT code and UppASD 6.0.2", "known_error": "On oxides and fluorides with a U it was mostly too low, and came within a quarter of the measured ordering temperature for 7 of 9 in our first test but only 1 of 11 in a second, where it gave 0.1 to 2 times the measured one, and it was far too high for a ferromagnetic iodide."}, "notes": ["These values belong to the calculated collinear order, which may well not be the real one, and another order would have others.", "The couplings are from the energies of collinear orders, with the relaxed crystal held. 21 runs were made, in cells of up to 106 atoms. The k-meshes have 27 to 48 points.", "This fit gave KCuF₃ five times its measured temperature, so with spins on Cu its temperatures may be far too high.", "The model leaves out anisotropy, which can hold a collinear order against a small gain.", "The Curie–Weiss temperature is much rougher than an ordering temperature, and can have the wrong sign where couplings compete.", "A coupling's neighbours are the number of such pairs that an atom of its first site has, on average.", "With a U the couplings and magnons may still be too strong. Classical spins order too low, which can hide that in the temperature.", "An element's sites are numbered as they come in the structure.", "The remaining notes are on the crystal's structure and ground state.", "r²SCAN+U can choose the wrong magnetic order, or give one to a crystal that really has none."], "caution": "Some of these results are doubtful; see the notes after them.", "values": {"curie_temperature_K": null, "mean_field_temperature_K": null, "curie_weiss_temperature_K": -3.5, "model_keeps_the_order": false, "magnon_bandwidth_meV": null, "mean_spins_with_what_they_induce_μB": {"Cu1": 1.0, "Cu2": 1.0, "Cu3": 1.0, "V1": 2.0, "V2": 2.0}, "chief_couplings": [{"pair": "Cu1–V1", "distance_Å": 3.73, "neighbours": 2, "spins": "opposed", "J_meV": -0.37}, {"pair": "Cu2–V1", "distance_Å": 3.77, "neighbours": 2, "spins": "opposed", "J_meV": -0.42}, {"pair": "Cu1–Cu2", "distance_Å": 5.14, "neighbours": 2, "spins": "parallel", "J_meV": -0.17}, {"pair": "Cu1–Cu2", "distance_Å": 5.46, "neighbours": 2, "spins": "parallel", "J_meV": 0.01}, {"pair": "Cu3–V2", "distance_Å": 5.14, "neighbours": 2, "spins": "opposed", "J_meV": 0.08}, {"pair": "Cu3–V2", "distance_Å": 5.46, "neighbours": 2, "spins": "opposed", "J_meV": -0.21}, {"pair": "Cu1–V2", "distance_Å": 5.44, "neighbours": 2, "spins": "opposed", "J_meV": -0.02}, {"pair": "Cu1–V2", "distance_Å": 5.6, "neighbours": 2, "spins": "opposed", "J_meV": -0.02}, {"pair": "Cu2–Cu3", "distance_Å": 5.44, "neighbours": 2, "spins": "parallel", "J_meV": 0.03}, {"pair": "Cu2–Cu3", "distance_Å": 5.6, "neighbours": 2, "spins": "parallel", "J_meV": -0.01}, {"pair": "Cu1–Cu3", "distance_Å": 5.49, "neighbours": 2, "spins": "parallel", "J_meV": 0.01}, {"pair": "Cu2–V2", "distance_Å": 5.49, "neighbours": 2, "spins": "opposed", "J_meV": -0.2}, {"pair": "Cu2–V2", "distance_Å": 5.49, "neighbours": 2, "spins": "opposed", "J_meV": -0.05}, {"pair": "V1–V2", "distance_Å": 6.47, "neighbours": 2, "spins": "parallel", "J_meV": 0.01}]}, "structure": {"cell": {"a": 7.455, "b": 7.535, "c": 8.069, "alpha": 88.41, "beta": 90, "gamma": 86.58}, "sites": [["Cu", "1a", 0, 0, 0], ["Cu", "1e", 0.5, 0.5, 0], ["Cu", "1f", 0.5, 0, 0.5], ["V", "1d", 0.5, 0, 0], ["V", "1g", 0, 0.5, 0.5], ["O", "2i", 0.0105, 0.7586, 0.9083], ["O", "2i", 0.096, 0.923, 0.2155], ["O", "2i", 0.2546, 0.0194, 0.5805], ["O", "2i", 0.262, 0.466, 0.8989], ["O", "2i", 0.4037, 0.4252, 0.216], ["O", "2i", 0.4669, 0.7492, 0.4508], ["H", "2i", -0.0047, 0.7593, 0.787], ["H", "2i", 0.1027, 0.794, 0.2401], ["H", "2i", 0.1118, 0.674, 0.9336], ["H", "2i", 0.1706, 0.1043, 0.5207], ["H", "2i", 0.2181, 0.9646, 0.2273], ["H", "2i", 0.221, 0.3484, 0.9265], ["H", "2i", 0.2514, 0.0493, 0.6986], ["H", "2i", 0.2658, 0.4741, 0.7756], ["H", "2i", 0.2864, 0.4841, 0.2416], ["H", "2i", 0.3781, 0.6838, 0.5123], ["H", "2i", 0.392, 0.2953, 0.223], ["H", "2i", 0.4266, 0.333, 0.5569], ["F", "2i", 0.0477, 0.2654, 0.4188], ["F", "2i", 0.0848, 0.5892, 0.2896], ["F", "2i", 0.2542, 0.4947, 0.5835], ["F", "2i", 0.2786, 0.0953, 0.8948], ["F", "2i", 0.3958, 0.7787, 0.0301], ["F", "2i", 0.4011, 0.0776, 0.2217]], "relaxed_in": "r²SCAN+U (U = 1 eV on V)", "starting_structure": "a measured one from the Crystallography Open Database"}, "ground_state": {"method": "r²SCAN+U", "program": "dft", "energy_above_hull_meV_per_atom": 0, "magnetic_order": "ferrimagnetic", "kind_of_order_is_decided_in_this_method": false}, "notes_on_the_results": {"notes": ["They are fitted to E = −Σ J e·e over pairs of unit vectors, so a positive J favours parallel spins. There are 16 couplings, out to 6.5 Å, which take in those of longer bonds. Of the couplings, 2 are too small to tell from none, and taken as none. The fit misses the energies by 0.00 meV per spin, where those energies span 0.97 meV per spin.", "All of one atom's couplings add up to: Cu1 +0.53, Cu2 +1.04, Cu3 +0.32, V1 +1.59, V2 +0.86 meV. In such a sum each counts as positive where it favours this order. In the model, parallel spins lie 0.96 meV per spin above this order, with the structure held.", "Cooled in UppASD, the model ends in a spiral or canted state, 0.01 meV per spin below this order. That gain is 2.2% of the cooled state's energy. In that state the Cu3–V2 pairs at 5.14 Å that are opposed in this order have a mean cosine of +0.18, and the Cu2–V2 pairs at 5.49 Å that are opposed in this order have a mean cosine of −0.70.", "In a classical Monte Carlo (UppASD) the cooled state orders at 2.0 K, against 4.2 K in mean field. Since that state isn't the collinear order that was calculated, neither of its temperatures is given as a value. In a ferrimagnet the Curie–Weiss temperature describes only the susceptibility far above the transition, and says little about the transition itself.", "With the same couplings, quantum spins that all had one S would have mean-field and Curie–Weiss temperatures (S + 1)/S times as large as these classical ones. But the model's moments differ in size, and if the real spins do too, no such factor holds.", "The remaining notes are on the crystal's structure and ground state.", "The magnetic order is undecided, since the lowest states are too close to rank with confidence.", "The crystal has moments on Cu, which has no U, and in our tests on such compounds the gap in r²SCAN+U was typically a third of HSE06's."]}, "run_times": {"this_property": ["r²SCAN+U single point, 21 runs (spin-polarised): from 28 s (53 atoms, 48 k-points) to 2.2 min (106 atoms, 3×3×3 k-mesh) on 16 vCPUs (AMD EPYC), summing to 25 min.", "UppASD, classical Heisenberg Monte Carlo temperature scan with the model's ground state (5 spins and 28 couplings per cell, supercells of some thousands of spins): 20 s on 16 vCPUs (Intel Xeon).", "Together these used 6.8 vCPU-hours."]}}